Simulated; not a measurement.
{"formula": "CuRhTeO6", "space_group": "P-31c", "property": "band gap", "method": {"name": "HSE06, without phonons or spin–orbit coupling", "program": "dft", "known_error": "In our tests on 44 magnetic insulators of 3d metals, HSE06 missed the measured gap, mostly an edge of absorption, by 0.7 eV on average, and was usually too wide."}, "notes": ["HSE06 with spin–orbit coupling isn't set up here for magnets.", "Spin–orbit coupling, which is left out, may change this gap.", "An atomic sphere holds only a third to three quarters of a 4d or 5d ion's spin.", "The remaining notes are on the crystal's structure and ground state.", "r²SCAN binds monovalent Cu in oxides too weakly against divalent Cu and the metal, by about 0.1 eV for each Cu atom in our test against measurement. So it makes Cu₂O unstable against CuO and Cu, though the real one is stable.", "Without a U, r²SCAN can turn an insulating oxide or halide with moments into a metal.", "The magnetic orders were compared without spin–orbit coupling, which is strong on Rh, and can change which is lowest.", "r²SCAN can give a metal moments that are too large, or that the real one lacks, and can choose the wrong order."], "caution": "Some of these results are doubtful; see the notes after them.", "values": {"band_gap_eV": 0.39, "gap_type": "direct", "valence_top_at": "Γ", "conduction_bottom_at": "Γ", "least_direct_gap_eV": 0.39, "band_gap_with_spin_orbit_eV": null, "sizes_of_the_largest_moments_within_atomic_spheres_μB": {"Cu": 0.83, "Rh": 0.58}}, "structure": {"cell": {"a": 5.083, "c": 8.734}, "sites": [["Cu", "2b", 0, 0, 0], ["Rh", "2c", "1/3", "2/3", 0.25], ["Te", "2d", "2/3", "1/3", 0.25], ["O", "12i", 0.006, 0.351, 0.6291]], "relaxed_in": "r²SCAN", "starting_structure": "a calculated one from the Alexandria database"}, "ground_state": {"method": "r²SCAN", "program": "dft", "energy_above_hull_meV_per_atom": 75, "band_gap_eV": 0.0, "band_gap_with_spin_orbit_eV": 0.0, "magnetic_order": "ferromagnetic", "kind_of_order_is_decided_in_this_method": false}, "notes_on_the_results": {"notes": ["Both edges belong to the minority spin.", "HSE06's state is the lower of two that were found with the d or f orbitals filled differently, by 52 meV per atom.", "HSE06 can hold up moments and open a false gap in a compound of a 4d or 5d metal that is really a metal, as many ruthenates and molybdates are.", "The remaining notes are on the crystal's structure and ground state.", "The magnetic order is undecided, since the lowest states are too close to rank with confidence.", "The Cu and Rh ions lie on a symmetry axis and, by a rough count from the net moment, may have their d level partly filled, and no run started from a Jahn–Teller distortion that alternates from ion to ion. So r²SCAN could have missed a gap that needs such a distortion, or an order of the orbitals or charges."]}, "run_times": {"this_property": ["HSE06 single point with band energies, 3 runs (18 atoms, 75 k-points, spin-polarised): from 10 min (bands at 9 k-points) to 17 min (bands at 13 k-points) on 16 vCPUs (AMD EPYC), summing to 43 min.", "PBEsol+U single point, 4 runs (18 atoms, 18 k-points, spin-polarised): 13 to 45 s each on 4 vCPUs (AMD EPYC), summing to 93 s.", "PBEsol+U search for the lowest filling of the orbitals (18 atoms, 18 k-points, spin-polarised, light settings): 3.0 min on 4 vCPUs (AMD EPYC).", "PBEsol+U single point, 3 runs (18 atoms, 18 k-points, spin-polarised): 12 to 17 s each on 4 vCPUs (AMD EPYC), summing to 43 s.", "Together these used 12 vCPU-hours."]}}